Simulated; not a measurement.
{"formula": "SrCaGa2", "space_group": "Cmcm", "property": "Bader charges", "method": {"name": "r²SCAN, with Bader's analysis of the density", "program": "our DFT code", "known_error": "In our tests on over 100 crystals, our DFT code's and VASP's mean charges of an element differed by 0.01 e in the median, and by about 0.3 e at most, in perchlorates, where our DFT code's match a calculation with all the electrons."}, "notes": ["A Bader charge is not an oxidation state: in a salt it's usually smaller, and in an alloy it also counts how the atoms share the space.", "Our own script averages the atoms' charges, and gives any maximum of the density on a bond between two like atoms of a non-metal or metalloid to those atoms.", "Electrons between the atoms, as in an electride, count as an atom's unless the density has a maximum there."], "values": {"mean_charges_e": {"Sr": 1.29, "Ca": 1.34, "Ga": -1.32}, "mean_basin_volumes_Å3": {"Sr": 24.0, "Ca": 16.4, "Ga": 37.8}}, "structure": {"cell": {"a": 4.54, "b": 14.471, "c": 7.066}, "sites": [["Sr", "4c", 0, 0.2248, 0.25], ["Ca", "4c", 0, 0.9527, 0.25], ["Ga", "8f", 0, 0.4165, 0.5682]], "relaxed_in": "r²SCAN", "starting_structure": "a calculated one from the Alexandria database"}, "ground_state": {"method": "r²SCAN", "program": "our DFT code", "energy_above_hull_meV_per_atom": 43, "magnetic_order": "none"}, "notes_on_the_results": {"notes": ["The remaining notes are on the crystal's structure and ground state.", "Another structure of this formula, one from Alexandria in space group Amm2, lies 18 meV per atom below the crystal."]}, "run_times": {"this_property": ["Our DFT code, r²SCAN single point with Bader charges (8 atoms, 384 k-points): 30 s on 4 vCPUs (Intel Xeon)."]}}